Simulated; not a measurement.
{"material": "P-3m1 PtSe₂(0001) on R-3m Bi₂GeTe₄(0001)", "family": "metals on semiconductors and insulators", "design": {"substrate": "Bi2GeTe4", "film": "PtSe2", "fit": 1}, "method": "One abrupt interface between two stoichiometric slabs in vacuum, at 0 K, with the film strained to the substrate. Indices are on the axes of each space group's standard setting. Each crystal was relaxed beforehand in r²SCAN+rVV10 in VASP. The learned potential PET-MAD ranked its faces and endings, and with D3 chose the arrangement, and but for magnetic metals and some other magnets set the film's thinning and inner displacements and each slab's far face, which DFT holds as they are. r²SCAN+rVV10 in our DFT code (PAW, 480 eV, dipole correction) relaxed up to 6 Å on each side of the interface, and the same atoms of each slab alone, for up to three pairs of endings. The values are those of the pair with the highest work of separation less the cost of its two cuts, which is the potential's less what the bare slabs gain in DFT. Band edges are those of the unstrained bulk crystals in HSE06, plus any spin–orbit shift, lined up by the atoms' potentials in each slab's middle, and followed to the interface along any field there. The spin–orbit shifts of Bi₂GeTe₄ are HSE06's own, on that build. They're how far the whole zone's edges move, against the mean potential, when the coupling is turned on.", "check_against_measurements": {"summary": "The barriers were compared with published measurements on 249 pairs, whatever face was measured and with a pair's two barriers related by its measured gap, and were 0.45 eV off for electrons and 0.53 for holes (root mean square), with the largest misses on wide gaps. Their differences between two substrates under one metal beat predicting none, though for electrons only narrowly without the gaps of over 5 eV, but those between two metals on one substrate didn't: they were 0.44 eV off against 0.38, though 70% of those measured at 0.2 eV or more had the right sign. The works were compared with those of 62 pairs, mostly from liquid drops on ceramics or glass and then raised by 28% (the median by which the solid metals' calculated surface energies exceed their liquids' measured surface tensions), and were 0.76 J/m² too high on average, most of all on nitrides, SiC and diamond, and their differences were worse than predicting none (1.04 against 0.54 J/m²). The dipole is unchecked. Where two metals' barriers were calculated to differ by 0.65 eV or more, the measured difference was typically a third of that, so a ranking of metals is the calculation's, and may not hold in real contacts. The 25 electron barriers that were calculated at 0.6 eV or less, with 1.5 eV or more for holes, were 0.5 eV too low on average. About a fifth of the library was added after this comparison: most of its magnets, ordered alloys and semimetals, every crystal of over 24 atoms, and those with Pr, Nd or a noble gas. Eleven electron barriers with those metals, seven of them Cr's, were then 0.77 eV off, or 0.43 without Cr on BN, which was 2.2 eV too low. Three more were stopped unfinished.", "properties": {"electron barrier": {"bar": "missed, with an error in a change of substrate of 0.63 eV, against a bar of 0.40 and 1.31 for predicting no change", "least_change_taken_as_resolved": "0.65 eV"}, "hole barrier": {"bar": "missed, with an error in a change of substrate of 0.80 eV, against a bar of 0.40 and 1.71 for predicting no change", "least_change_taken_as_resolved": "0.8 eV"}}, "failed": {"a barrier's change between two metals on one substrate": "an error of 0.44 eV, against a bar of 0.40 and 0.38 for predicting no change", "work of separation": "an error in a change of 1.04 J/m², against a bar of 0.45 and 0.54 for predicting no change"}}, "known_limit": "Against measurements of liquid metals on crystals with a gap, this method's works of separation did worse than predicting no change. They are those of ideal, clean faces, and can be many times the measured ones, above all on diamond, SiC and nitrides. Our DFT code often warns that a k-mesh, which is shifted off Γ, lacks the crystal's symmetry. For 107 bulk crystals with that warning, the HSE06 gaps were within 0.1 eV of VASP's. Its effect on the slabs is untested.", "warnings": ["Nothing tests how far the two crystals would react in time, or whether this interface could be grown. Other faces, endings or oxygen contents can give very different values."], "caution": "Some of these results are doubtful; see the notes after them.", "substrate": {"formula": "Bi2GeTe4", "space_group": "R-3m", "lattice_lengths_A": [4.333, 4.333, 42.277], "face": "(0001)", "cells_in_the_ending": 1, "outer_planes_before_relaxing": "Te, Bi at 1.7 Å", "on_the_relaxed_bare_face": "each element's outermost atom lies at a depth of 0.0 Å for Te, 1.7 Å for Bi and 5.5 Å for Ge", "hse06_gap_eV": 0.11, "r2scan_rvv10_gap_without_spin_orbit_coupling_eV": 0.88, "spin_orbit_coupling_included": true, "bare_ionisation_energy_eV": 5.12, "bare_electron_affinity_eV": 5.01}, "film": {"formula": "PtSe2", "space_group": "P-3m1", "lattice_lengths_A": [3.73, 3.73, 5.346], "face": "(0001)", "cells_in_the_ending": 1, "outer_planes_before_relaxing": "Se, Pt at 1.3 Å, Se at 2.6 Å", "on_the_relaxed_bare_face": "each element's outermost atom lies at a depth of 0.0 Å for Se and 1.3 Å for Pt", "note": "The lattice lengths are the unstrained crystal's, and the bare levels the strained film's.", "bare_work_function_eV": 4.96}, "fit": "4 cells of PtSe₂(0001) on 3 of Bi₂GeTe₄(0001), with [2-1-10] along [10-10], in 48.8 Å² and 78 atoms; the film is strained by +0.6% and +0.6% in the plane and −0.9% along its normal", "values": {"electron_barrier_eV": null, "hole_barrier_eV": null, "work_of_separation_J_per_m2": 0.27, "shortest_distance_across_A": 3.47, "interface_dipole_eV": null}, "standard_errors": {"electron_barrier_eV": null, "hole_barrier_eV": null, "interface_dipole_eV": null}, "definitions": {"electron_barrier_eV": "The substrate's conduction edge less the Fermi level.", "hole_barrier_eV": "The Fermi level less the substrate's valence edge.", "work_of_separation_J_per_m2": "The energy to part the interface into two relaxed slabs, with the film still strained.", "shortest_distance_across_A": "The shortest distance between an atom of the substrate and one of the film.", "interface_dipole_eV": "How far joining raises the film's levels against the substrate's, from where a common vacuum level puts them.", "standard_errors": "Rough allowances for tied endings, a field in a slab, charge in r²SCAN's bands or a semimetal's gap on the k-mesh. They aren't statistical, and leave out the method's own error."}, "search": ["the learned potential PET-MAD, with D3's dispersion, relaxed 32 placings, and has a work of separation of 0.31 J/m² for this one", "Bi₂GeTe₄ ends, before relaxing and in one cell of its face, in Te, Bi at 1.7 Å", "PtSe₂ ends, before relaxing and in one cell of its face, in Se, Pt at 1.3 Å, Se at 2.6 Å"], "other_endings": [], "bonding": "shortest distance across 3.47 Å (Se–Te, the film's atom first); contacts within 1.17 times their covalent radii and 0.7 Å of both atoms' shortest: none", "structure": {"cell_A": [[0.0, 7.504, 0.0], [-6.499, -3.752, 0.0], [0.0, 0.0, 56.0]], "symbols": "Te Bi Te Ge Te Bi Te Te Bi Te Ge Te Bi Te Te Bi Te Ge Te Bi Te Te Bi Te Ge Te Bi Te Te Bi Te Ge Te Bi Te Te Bi Te Ge Te Bi Te Se Pt Se Se Pt Se Se Pt Se Se Pt Se Se Pt Se Se Pt Se Se Pt Se Se Pt Se Se Pt Se Se Pt Se Se Pt Se Se Pt Se", "substrate_atoms": 42, "positions_from_the_learned_potential_A": [[-2.16, 1.25, 7.3], [-6.49, 3.75, 9.05], [-4.33, 2.5, 11.15], [-2.17, 1.25, 12.79], [-6.5, 3.75, 14.44], [-4.33, 2.5, 16.53], [-2.17, 1.25, 18.28], [-2.17, 3.75, 21.4], [-4.33, 2.5, 23.14], [-2.17, 1.25, 25.24], [-4.33, -0.0, 26.88], [-4.33, 2.49, 28.52], [-2.17, 1.26, 30.63], [-4.34, -0.04, 32.36], [-4.33, 5.0, 7.3], [-2.16, 3.75, 9.05], [-6.5, -1.25, 11.15], [-4.33, 5.0, 12.79], [-2.17, 3.75, 14.44], [-6.5, -1.25, 16.53], [-4.33, 5.0, 18.28], [-4.33, -0.0, 21.4], [-6.5, -1.25, 23.14], [-4.33, 5.0, 25.24], [0.0, 0.0, 26.88], [-0.01, 2.51, 28.52], [-4.33, 5.0, 30.59], [-6.47, -3.71, 32.36], [-6.5, 1.25, 7.3], [-4.33, 0.0, 9.05], [-2.16, -1.25, 11.15], [-6.5, 1.25, 12.79], [-4.33, -0.0, 14.44], [-2.17, 6.25, 16.53], [-6.5, 1.25, 18.28], [-0.0, 7.5, 21.4], [-2.17, 6.25, 23.14], [-6.5, 1.25, 25.24], [-2.17, 3.75, 26.88], [-2.15, -1.24, 28.52], [-0.0, 5.0, 30.63], [-2.19, 3.77, 32.38], [-2.74, 3.01, 48.7], [-4.9, 3.01, 47.4], [-3.82, 4.89, 46.13], [-2.74, 3.02, 43.44], [-4.91, 3.02, 42.15], [-3.82, 4.89, 40.85], [-2.75, 3.0, 38.17], [-4.91, 3.01, 36.89], [-3.84, 4.89, 35.59], [-2.74, -0.74, 48.7], [-4.9, -0.74, 47.4], [-3.82, 1.13, 46.13], [-2.74, -0.74, 43.44], [-4.91, -0.74, 42.15], [-3.82, 1.14, 40.85], [-2.74, -0.75, 38.17], [-4.91, -0.74, 36.89], [-3.82, 1.15, 35.61], [-5.99, 1.13, 48.7], [-1.65, 4.89, 47.4], [-0.57, 6.76, 46.13], [-5.99, 1.14, 43.44], [-1.66, 4.89, 42.15], [-0.57, 6.77, 40.85], [-5.99, 1.13, 38.17], [-1.66, 4.88, 36.89], [-0.59, 6.74, 35.62], [-5.99, -2.62, 48.7], [-1.65, 1.13, 47.4], [-0.57, 3.01, 46.13], [-5.99, -2.61, 43.44], [-1.66, 1.14, 42.15], [-0.57, 3.02, 40.85], [-5.99, -2.61, 38.17], [-1.66, 1.13, 36.89], [-0.56, 3.0, 35.59]], "relaxed_positions_A": [[-2.16, 1.25, 7.3], [-6.49, 3.75, 9.05], [-4.33, 2.5, 11.15], [-2.17, 1.25, 12.79], [-6.5, 3.75, 14.44], [-4.33, 2.5, 16.53], [-2.17, 1.25, 18.28], [-2.17, 3.75, 21.4], [-4.33, 2.5, 23.14], [-2.17, 1.25, 25.24], [-4.33, 0.0, 26.88], [-4.34, 2.49, 28.52], [-2.17, 1.26, 30.62], [-4.34, -0.04, 32.34], [-4.33, 5.0, 7.3], [-2.16, 3.75, 9.05], [-6.5, -1.25, 11.15], [-4.33, 5.0, 12.79], [-2.17, 3.75, 14.44], [-6.5, -1.25, 16.53], [-4.33, 5.0, 18.28], [-4.33, 0.0, 21.4], [-6.5, -1.25, 23.14], [-4.33, 5.0, 25.24], [0.0, 0.0, 26.88], [-0.01, 2.51, 28.53], [-4.32, 5.0, 30.58], [-6.46, -3.72, 32.33], [-6.5, 1.25, 7.3], [-4.33, 0.0, 9.05], [-2.16, -1.25, 11.15], [-6.5, 1.25, 12.79], [-4.33, 0.0, 14.44], [-2.17, 6.25, 16.53], [-6.5, 1.25, 18.28], [0.0, 7.5, 21.4], [-2.17, 6.25, 23.14], [-6.5, 1.25, 25.24], [-2.17, 3.75, 26.88], [-2.15, -1.24, 28.52], [-0.0, 5.0, 30.63], [-2.19, 3.76, 32.37], [-2.74, 3.0, 48.71], [-4.91, 3.0, 47.41], [-3.83, 4.88, 46.14], [-2.75, 3.01, 43.45], [-4.91, 3.01, 42.16], [-3.83, 4.88, 40.86], [-2.75, 3.0, 38.21], [-4.92, 3.01, 36.93], [-3.84, 4.89, 35.62], [-2.74, -0.75, 48.71], [-4.91, -0.75, 47.41], [-3.83, 1.12, 46.14], [-2.75, -0.75, 43.45], [-4.91, -0.75, 42.16], [-3.83, 1.13, 40.86], [-2.74, -0.75, 38.21], [-4.91, -0.74, 36.93], [-3.82, 1.15, 35.64], [-5.99, 1.12, 48.71], [-1.66, 4.88, 47.41], [-0.58, 6.75, 46.14], [-6.0, 1.13, 43.45], [-1.66, 4.88, 42.16], [-0.58, 6.76, 40.86], [-6.0, 1.13, 38.21], [-1.67, 4.87, 36.93], [-0.59, 6.74, 35.64], [-5.99, -2.63, 48.71], [-1.66, 1.12, 47.41], [-0.58, 3.0, 46.14], [-6.0, -2.62, 43.45], [-1.66, 1.13, 42.16], [-0.58, 3.01, 40.86], [-5.99, -2.61, 38.21], [-1.66, 1.13, 36.93], [-0.57, 3.0, 35.62]], "largest_force_eV_per_A": 0.023}, "notes_on_the_results": {"warnings": ["Spin–orbit coupling may close or invert Bi₂GeTe₄'s gap, so its edges may be out by a few tenths of an eV.", "PtSe₂ has few states at its Fermi level, which its faces, strain or doping can therefore move, and it's calculated without spin–orbit coupling. On this k-mesh its slab shows a gap of 0.30 eV, within which that level is unsure, and the standard errors allow half of it.", "The calculated cell of PtSe₂ differs in shape from its measured one by over 5%, so the fit and the strains may not be the real crystal's.", "The comparison with measurements had no search of the whole zone, and took every spin–orbit shift from r²SCAN, so it doesn't test how the edges of Bi₂GeTe₄ are found here."], "why_null": "Values of electron_barrier_eV, hole_barrier_eV and interface_dipole_eV that aren't known to be sound are left out."}, "run_times": ["structure search with the learned potential PET-MAD and D3 (78 atoms): 134 s on 16 vCPUs (AMD EPYC).", "r²SCAN+rVV10 potentials and edges of a bulk crystal in our DFT code (7 atoms): 7 s on 16 vCPUs (AMD EPYC).", "HSE06 band edges of a bulk crystal in our DFT code (7 atoms): 14 s on 16 vCPUs (AMD EPYC).", "r²SCAN+rVV10 relaxation of a slab in our DFT code, 3 runs (36 to 78 atoms): 27 to 263 s each on 16 vCPUs (AMD EPYC).", "r²SCAN+rVV10 single point of a slab in our DFT code (78 atoms): 585 s on 60 vCPUs (Intel Xeon).", "r²SCAN+rVV10 single point of a slab in our DFT code, 2 runs (36 to 42 atoms): 100 to 143 s each on 16 vCPUs (AMD EPYC).", "HSE06 band edges of Bi₂GeTe₄, at listed points and over the zone, in our DFT code (7 atoms): 21 s on 16 vCPUs (Intel Xeon).", "HSE06 band edges of Bi₂GeTe₄ over the zone, without and with spin–orbit coupling, each started from r²SCAN, in our DFT code (7 atoms): 93 s on 16 vCPUs (Intel Xeon)."]}